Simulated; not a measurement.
{"formula": "InAlSb2", "space_group": "R3m", "property": "point defect", "of": {"defect": "interstitial H"}, "method": {"name": "DD-RSH-CAM supercell at one k-point, with the atoms held where r²SCAN+rVV10 left them after a search in PBEsol, and corrected for its size", "program": "Our DFT code for the hybrid's energies, with VASP 6.6.1 for the search and the defect's orbitals, our DFT code for the band gap and the permittivities, and pydefect 0.10.1 for the correction", "known_error": "Hydrogen's levels were 0.13 eV from measured ones on average in eight semiconductors. Those checks against measurement, and any on this hybrid's levels in the notes, took its energies from VASP, and weren't repeated with our DFT code's, which are used here."}, "notes": ["Charges from +1 to −1 were calculated, in a supercell of 48 atoms whose images lie 11.9 Å apart. There, at one mean-value k-point, away from Γ, VASP relaxed 13 defect structures with PBEsol, and then, with r²SCAN+rVV10, the best at each charge that the defect held. A relaxation stops, often at its first step in the second functional, once it is predicted to gain under 4 meV more in the first or 8 meV in the second, and that gain is counted. One that runs out of steps may have up to 50 meV left. The size correction (after Kumagai and Oba) uses a static permittivity of 13.6 to 13.7 by axis.", "Only its likeliest places were calculated, so a lower one may have been missed. Only the nearest neighbours are listed, so longer bonds may be left out.", "The remaining notes are on the crystal's structure and ground state.", "Without spin–orbit coupling, a narrow gap in r²SCAN+rVV10 of a compound of Sb, Te, Hg or Tl can be too wide as well as too narrow.", "With spin–orbit coupling a gap in r²SCAN+rVV10 is usually too narrow, so it needn't be nearer the real one than the gap without."], "values": {"host_band_gap_eV": 1.23, "stable_charges": [1, -1], "transition_levels": [{"charges": "+1/-1", "above_valence_band_eV": 0.41, "below_conduction_band_eV": 0.82}]}, "structure": {"cell": {"a": 4.48, "c": 21.959}, "sites": [["In", "3a", 0, 0, 0], ["Al", "3a", 0, 0, 0.4989], ["Sb", "3a", 0, 0, 0.1285], ["Sb", "3a", 0, 0, 0.6199]], "relaxed_in": "r²SCAN+rVV10", "starting_structure": "a calculated one from the Alexandria database"}, "ground_state": {"method": "r²SCAN+rVV10", "program": "our DFT code", "energy_above_hull_meV_per_atom": 15, "magnetic_order": "none"}, "notes_on_the_results": {"notes": ["VASP then ran DD-RSH-CAM on three of the defect's structures and on the perfect cell, with the atoms held. Those are the states that were stable in r²SCAN or might become so, and the hybrid hasn't tested any other charge. The valence-band top is the perfect cell's highest level, moved by r²SCAN's step from its k-point to the true top, and the gap of 1.2 eV is DD-RSH-CAM's by our DFT code. These values leave out spin–orbit coupling, which narrows the ground state's gap by 0.22 eV. DD-RSH-CAM's share of exact exchange falls from 100% at short range to 8% at long range, which is the inverse of the crystal's electronic permittivity, and is half way between at 0.4 Å. Our DFT code then ran each of VASP's DD-RSH-CAM supercells again, with its own PAW files, starting from VASP's spins, and sought no other spin. The hybrid's energies and forces, the potentials for its size corrections and the perfect cell's levels are all our DFT code's. VASP's runs give only the shapes and heights of the defect's orbitals, which decide whether a state counts, and the atoms' shares of the spin.", "As the Fermi level rises through the gap, the defect's charge goes from +1 to −1. (+1/−1) lies 0.41 eV above the valence-band top and 0.82 eV below the conduction-band bottom. It takes more than one electron at once (negative U), and there the charge 0 lies 0.38 eV higher by a hydrogen-like estimate.", "Counting from the valence-band top, the study from r²SCAN+rVV10's energies, in HSE06's gap of 1.2 eV, has (+1/−1) at 0.31 eV. That puts (+1/−1) 0.85 eV below HSE06's conduction-band bottom.", "At a charge of +1, it has 1 Sb at 1.72 Å and 1 In at 2.00 Å. At a charge of −1, it has 2 Al at 1.82 Å.", "The remaining notes are on the crystal's structure and ground state.", "The crystal lies 15 meV per atom above another structure of this formula, one from Alexandria in space group I-42d."]}, "run_times": {"this_property": ["Our DFT code, r²SCAN DFPT permittivity and Born charges with their ground state (4 atoms, 196 k-points, 9×9×9 k-mesh for the density and further k-points of its own for the field's response): 1.9 min on 4 vCPUs (AMD EPYC).", "Our DFT code, RPA@r²SCAN dielectric matrix at one q-point with its ground state (4 atoms, 4 k-points, 1,142 empty bands, 150 eV screening cutoff): 10 s on 16 vCPUs (AMD EPYC).", "Our DFT code, DD-RSH-CAM single point (4 atoms, 108 k-points): 20 s on 16 vCPUs (AMD EPYC).", "Our DFT code, r²SCAN single point, 2 runs (4 atoms): 4 s (108 k-points) and 7 s (338 k-points) on 4 vCPUs (AMD EPYC).", "Our DFT code, r²SCAN single point with band energies, 3 runs (4 atoms, 196 k-points): from 6 s (bands at 3 k-points) to 10 s (bands at 98 k-points) on 4 vCPUs (AMD EPYC), summing to 25 s.", "Our DFT code, HSE06 single point (4 atoms, 108 k-points): 15 s on 16 vCPUs (AMD EPYC).", "Our DFT code, r²SCAN DFPT Γ-point phonons, permittivity and Born charges with their ground state (4 atoms, 196 k-points, 9×9×9 k-mesh for the density and further k-points of its own for the field's response): 57 s on 16 vCPUs (AMD EPYC).", "pydefect, finite-size charge corrections, 17 runs: 2 to 4 s each on 4 vCPUs, summing to 41 s.", "Our DFT code, DD-RSH-CAM single point of a supercell, 4 runs (1 k-point): from 6.8 min (49 atoms, spin-polarised) to 9.8 min (49 atoms) on 4 vCPUs (Intel Xeon), summing to 33 min.", "Its runs, timed or not, include those on the perfect crystal, and the semilocal search for the defect's structures."]}}